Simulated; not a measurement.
{"formula": "BaAg2SnSe2S2", "space_group": "C2", "property": "electronic permittivity and Born charges", "method": {"name": "HSE06 perturbation theory, with the ions held, on the structure from r²SCAN+rVV10", "program": "dft", "known_error": "In our tests of HSE06 on 19 crystals without moments, the electronic permittivity was typically 2% from the measured one, and at worst 35% too low."}, "notes": ["The indices and the reflectance, at normal incidence, hold well below the gap and above the vibrations, and the polarisability is by Clausius and Mossotti's relation. A single permittivity is a mean over directions, and the single index and the reflectance follow from the mean electronic permittivity. The principal indices are listed lowest first, and the birefringence is their spread.", "Tensors have x along a and y in the plane of a and b, and a Born tensor is that of the atom at its site's listed position, with a row for each direction of the field. An element's sites are numbered in the structure's order.", "The structure's stability wasn't tested in HSE06.", "The values leave out spin–orbit coupling.", "The remaining notes are on the crystal's structure and ground state.", "r²SCAN+rVV10 puts Cu's and Ag's filled d levels too high, so such a compound's gap is typically 0.6 to 1.1 eV too narrow, and can close."], "caution": "Some of these results are doubtful; see the notes after them.", "values": {"electronic_permittivity": 6.21, "refractive_index": 2.49, "principal_refractive_indices": [2.368, 2.502, 2.6], "birefringence": 0.232, "reflectance_below_the_gap": 0.183, "electronic_polarisability_Å3_per_formula_unit": 31.8, "electronic_permittivity_tensor": [[6.42, 0, -0.23], [0, 5.61, 0], [-0.23, 0, 6.6]], "born_charges_e": [{"site": "Ag1", "mean": 0.98, "tensor": [[1.11, 0, 0.16], [0, 0.44, 0], [-0.09, 0, 1.38]]}, {"site": "Ag2", "mean": 1.16, "tensor": [[1.47, 0, -0.16], [0, 0.79, 0], [0.01, 0, 1.23]]}, {"site": "Ba", "mean": 2.82, "tensor": [[2.68, 0, 0.28], [0, 3.03, 0], [0.25, 0, 2.76]]}, {"site": "Sn", "mean": 3.03, "tensor": [[2.79, 0, -0.3], [0, 3.17, 0], [-0.35, 0, 3.12]]}, {"site": "Se", "mean": -1.85, "tensor": [[-1.47, 0.13, 0.1], [0.18, -1.71, 0.05], [-0.03, 0.08, -2.37]]}, {"site": "S", "mean": -2.15, "tensor": [[-2.57, -0.26, -0.09], [-0.23, -2.0, -0.22], [0.11, -0.15, -1.88]]}]}, "structure": {"cell": {"a": 9.968, "b": 8.215, "c": 7.001, "beta": 132.87}, "sites": [["Ag", "2a", 0, 0, 0], ["Ag", "2a", 0, 0.3648, 0], ["Ba", "2b", 0, 0.6959, 0.5], ["Sn", "2b", 0, 0.2025, 0.5], ["Se", "4c", 0.2031, 0.0254, 0.9035], ["S", "4c", 0.1897, 0.369, 0.4825]], "relaxed_in": "r²SCAN+rVV10", "starting_structure": "a calculated one from the Open Quantum Materials Database"}, "ground_state": {"method": "r²SCAN+rVV10", "program": "dft", "energy_above_hull_meV_per_atom": 6, "magnetic_order": "none"}, "notes_on_the_results": {"notes": ["Those differ slightly, which adds to the error of any difference between the runs, and can by itself fail a check.", "The field's k-mesh was a little too coarse. So HSE06's response is corrected by two thirds of the change that r²SCAN shows from that mesh to a converged one, since HSE06's electronic permittivity changed by about that share in our tests. Uncorrected, the mean electronic permittivity is 6.07.", "Where the gap without exact exchange is narrow or closed, as it is here, HSE06's electronic permittivity can be far off."]}, "run_times": {"this_property": ["HSE06 single point (8 atoms, 45 k-points): 10 s on 16 vCPUs (AMD EPYC).", "HSE06 DFPT permittivity and Born charges with their ground state (8 atoms, 45 k-points): 20 min on 16 vCPUs (Intel Xeon).", "r²SCAN DFPT permittivity and Born charges with their ground state (8 atoms, 45 k-points): 61 s on 16 vCPUs (AMD EPYC).", "r²SCAN DFPT permittivity and Born charges with their ground state (8 atoms, 5×5×5 k-mesh, further k-points of its own for the field's response): 64 s on 16 vCPUs (Intel Xeon).", "Together these used 5.8 vCPU-hours."]}}